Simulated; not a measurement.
{"formula": "Tl2PaF7", "space_group": "C2/c", "property": "lattice thermal conductivity", "of": {"temperature_K": 600}, "method": {"name": "the phonons' Boltzmann equation by relaxation times, with three-phonon and isotope scattering, and wave-like tunnelling between branches, on forces from r²SCAN", "program": "The DFT code and phono3py 4.13, with our own scripts for the force constants", "known_error": "In our tests near 300 K, some in PBEsol, crystals that were too anharmonic for this method or had imaginary modes came out at 0.3 to 4 times the measured value."}, "notes": ["The crystal is taken as perfectly ordered, and any mixing of its elements on one kind of site, as in a solid solution, would usually lower the conductivity, and greatly if their masses differ widely.", "An element's sites are numbered in the order in which the structure lists them.", "Pa is taken as one isotope, and the defects that radioactive decay leaves in a real crystal, which lower its conductivity, are left out.", "Wavevectors q are in the reciprocal axes of the conventional cell.", "The vibrations are calculated without spin–orbit coupling, which can shift them with such heavy atoms.", "The remaining notes are on the crystal's structure and ground state.", "Few compounds of Pa have been made, so a missing competing phase is likelier than usual.", "Where empty 5f levels set the gap, that in r²SCAN can be far narrower than a hybrid functional's, and we haven't tested it against measurement.", "With spin–orbit coupling a gap in r²SCAN is usually too narrow, so it needn't be nearer the real one than the gap without."], "caution": "Some of these results are doubtful; see the notes after them.", "values": {"conductivity_W_per_m_K": null}, "structure": {"cell": {"a": 14.181, "b": 6.98, "c": 8.171, "beta": 124.7}, "sites": [["Tl", "8f", 0.1706, 0.0077, 0.1021], ["Pa", "4e", 0, 0.4751, 0.25], ["F", "4e", 0, 0.1565, 0.25], ["F", "8f", 0.0718, 0.3717, 0.0777], ["F", "8f", 0.1098, 0.2856, 0.7915], ["F", "8f", 0.1711, 0.3819, 0.4861]], "relaxed_in": "r²SCAN", "starting_structure": "a calculated one from the Alexandria database"}, "ground_state": {"method": "r²SCAN", "program": "dft", "energy_above_hull_meV_per_atom": 0, "magnetic_order": "none"}, "notes_on_the_results": {"notes": ["The conductivity isn't settled, since the fitted force constants give imaginary phonons, among them one of 3i cm⁻¹ at q = (0, 3/5, 0) (in the Brillouin zone of C2/c), with 47% of its kinetic energy on Tl, 33% on F (11% on F2) and 20% on Pa, which may be the fit's error or a real instability.", "With the imaginary modes simply left out, phono3py gives 0.57 W/(m K) at 600 K, as a mean over directions, with principal values from 0.48 to 0.75. That is by relaxation times and tunnelling, and without four-phonon scattering. It may be far off, and counts as no value. In our test in DFT, five real crystals with modes of up to 110i cm⁻¹ came out at 0.3 to 1.9 times their measured conductivities.", "Its harmonic spectrum, by frozen waves, leaves it unsettled whether any mode is imaginary. The lowest came out at 5i cm⁻¹ at q = (0, 2/3, 0)."]}, "run_times": {"this_property": ["Drawing of randomly displaced supercells: 2 s on 4 vCPUs (AMD EPYC).", "r²SCAN single point, 50 runs: from 6 s (100 atoms, 2 k-points) to 36 s (100 atoms, 4 k-points) on 16 vCPUs, summing to 12 min.", "r²SCAN single point, 24 runs: from 20 s (60 atoms, 2 k-points) to 38 s (60 atoms, 4 k-points) on 4 vCPUs (Intel Xeon), summing to 12 min.", "r²SCAN DFPT permittivity and Born charges with their ground state (20 atoms, 30 k-points, 288-point k-mesh for the field's response in a reduced basis): 12 min on 16 vCPUs (Intel Xeon).", "phono3py, harmonic phonons, after a fit of force constants to given forces (20 atoms, 378 q-points): 1.7 min on 16 vCPUs (Intel Xeon).", "phono3py, phonon Boltzmann transport by relaxation times with three-phonon scattering, after a fit of force constants to given forces (20 atoms, 378 q-points): 4.2 min on 16 vCPUs (Intel Xeon).", "Together these used 8.7 vCPU-hours."]}}